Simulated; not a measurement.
{"formula": "Na4CeY3Se8", "space_group": "R-3m", "property": "relaxed structure and formation energy", "method": {"name": "r²SCAN+rVV10", "program": "dft", "known_error": "On compounds with a large volume per atom in our tests, it missed measured formation enthalpies by 0.06 eV per atom and volumes by 1.7% on average."}, "notes": ["A learned potential took the relaxation's first steps, and DFT finished it. No distortion of lower symmetry was looked for, except any that an order of spins or orbitals brings, so the crystal may be unstable against one.", "The hull is built from a list of measured and predicted phases of these elements, in the same method. Most of those were relaxed by a learned potential and then loosely by DFT, which in a few left the potential's cell as it was.", "In our tests the cohesive energies of 22 transition metals missed by 0.4 eV per atom on average, and a compound carries its elements' errors in proportion.", "A label such as Na1 counts that element's sites, in the structure's order.", "The formation energy is relative to bcc Na, fcc Ce, hcp Y (ferromagnetic in r²SCAN+rVV10, unlike the real metal; the moments lower that metal by about 40 meV per Y atom) and trigonal Se.", "Our list of phases has no other structure of this formula, so none was compared.", "r²SCAN leaves the 4f electron of trivalent Ce at the Fermi level, which can make an insulator a metal. A partly filled 4f shell has several states in r²SCAN, and a calculation can end in one that is up to 0.1 eV per atom above the lowest.", "Beside the open 4f shell of trivalent Ce, Eu or Yb, the gap in r²SCAN+rVV10 usually opens at the 4f levels, and was 4 to 8 times too narrow in our tests on five oxides.", "r²SCAN+rVV10 can choose the wrong magnetic order, or give one to a crystal that really has none.", "The moment on Ce is the spin alone, without the orbital moment, which opposes the spin and is usually larger."], "caution": "Some of these results are doubtful; see the notes after them.", "structure": {"cell": {"a": 8.321, "c": 20.585}, "sites": [["Na", "3a", 0, 0, 0], ["Na", "9e", 0.5, 0, 0], ["Ce", "3b", 0, 0, 0.5], ["Y", "9d", 0.5, 0, 0.5], ["Se", "6c", 0, 0, 0.2441], ["Se", "18h", 0.1625, 0.8375, 0.0881]], "relaxed_in": "r²SCAN+rVV10", "before_relaxation": {"source": "a calculated one from the Alexandria database", "space_group": "R-3m", "cell": {"a": 8.375, "c": 20.981}, "sites": [["Na", "3a", 0, 0, 0], ["Na", "9e", 0.5, 0, 0], ["Ce", "3b", 0, 0, 0.5], ["Y", "9d", 0.5, 0, 0.5], ["Se", "6c", 0, 0, 0.2431], ["Se", "18h", 0.1632, 0.8368, 0.0893]]}}, "values": {"formation_energy_eV_per_atom": -1.979, "energy_above_hull_meV_per_atom": 5, "cohesive_energy_eV_per_atom": 4.7, "band_gap_eV": 0.78, "density_g_per_cm3": 4.56, "volume_Å3_per_atom": 25.72, "magnetic_order": "antiferromagnetic", "kind_of_order_is_decided_in_this_method": false, "net_moment_μB_per_formula_unit": 0.0, "dimensions_of_bonding": 3, "is_polar": false, "nearest_neighbours_Å": {"Y–Se": 2.87, "Ce–Se": 2.95, "Na–Se": 2.96}, "neighbours": {"Na1": "6 Se at 2.96 Å [NaSe₆ octahedron, angles 86 to 94°]", "Na2": "6 Se (2 at 3.02 and 4 at 3.03 Å) [NaSe₆ octahedron, angles 87 to 93°]", "Ce": "6 Se at 2.95 Å [CeSe₆ octahedron]", "Y": "6 Se (4 at 2.87 and 2 at 2.88 Å) [YSe₆ octahedron]", "Se1": "3 Y at 2.88 Å and 3 Na at 3.02 Å", "Se2": "2 Y at 2.87 Å, 1 Ce at 2.95 Å and 3 Na (1 at 2.96 and 2 at 3.03 Å)"}, "lowest_mixture_of_other_formulas": [{"formula": "NaYSe2", "space_group": "R-3m", "share_of_atoms": 0.75, "formation_energy_eV_per_atom": -1.995, "structure_is_from": "the Materials Project"}, {"formula": "NaCeSe2", "space_group": "R-3m", "share_of_atoms": 0.25, "formation_energy_eV_per_atom": -1.948, "structure_is_from": "the Materials Project"}], "energy_above_that_mixture_meV_per_atom": 5}, "notes_on_the_results": {"notes": ["Through its 6 Se, Na1 shares edges with 6 Na and 6 Y, and corners with 6 Ce. Through its 6 Se, Na2 shares edges with 6 Na, 2 Ce and 4 Y, and corners with 6 Y. Through its 6 Se, Ce shares edges with 6 Na and 6 Y, and corners with 6 Na. Through its 6 Se, Y shares edges with 6 Na, 2 Ce and 4 Y, and corners with 6 Na.", "The magnetic order is undecided, since the states that were compared may fill their orbitals differently.", "Whether the band gap is direct is left open, since the calculated cell, of 32 atoms, is nearly 8 copies of a smaller one, whose bands it folds together."]}, "run_times": {"relaxation_and_ground_state": ["The learned potential PET-MAD, first guess at the structure, which DFT may not use (16 atoms): 12 s on 4 vCPUs (AMD EPYC).", "r²SCAN+rVV10 single point, 2 runs (16 atoms): 24 s (4×4×4 k-mesh, light settings) and 2.4 min (3×3×3 k-mesh, spin-polarised) on 4 vCPUs (Intel Xeon).", "r²SCAN+rVV10 single point, 7 runs (spin-polarised): from 31 s (32 atoms, 32 k-points, light settings) to 2.6 min (32 atoms, 64 k-points) on 16 vCPUs, summing to 9.4 min.", "r²SCAN+rVV10 relaxation, 2 runs (16 atoms, spin-polarised): 78 s (98 k-points, 4 steps) and 2.9 min (4×4×4 k-mesh, 6 steps) on 16 vCPUs.", "r²SCAN+rVV10 single point with band energies, 2 runs (32 atoms, 64 k-points, spin-polarised): 2.8 min (bands at 24 k-points) and 7.0 min (bands at 84 k-points) on 16 vCPUs (Intel Xeon).", "Together these used 6.4 vCPU-hours."]}}